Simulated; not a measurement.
{"formula": "ZrRhGa", "space_group": "Pnma", "property": "optical response and colour of a metal", "method": {"name": "r²SCAN", "program": "dft", "known_error": "In our tests on 21 metals, its reflectance near 633 nm missed the measured one by 4 percentage points in the median, but by 19 to 28 in copper, TiN and AuAl₂, and in an earlier test by 38 in VN."}, "notes": ["The spectrum is that of independent particles, without local fields or spin–orbit coupling. The free electrons' damping isn't calculated, but taken as 0.1 eV. The transitions between bands are smeared by 0.1 eV, and their lifetimes, which would smooth peaks and dips, are left out.", "A reflectance is a flat surface's at normal incidence, and the colour is that of its mirror reflection in daylight. They and ε are means over polarisations. The film is free-standing and has that mean ε, and the sunlight is AM1.5G. The sphere is far smaller than the wavelength, and a value for a range is a mean over photon energy.", "The lowest plasmon is taken as the first energy at which ε₁ rises through zero with an ε₂ under 2, or under 5 if that zero is sharp. The strongest peak of energy loss can lie far higher. Over 8 eV ε₁ often grazes zero, so the plasmon can be many eV wide, and another zero could have counted. Its energy hasn't been tested against measurement."], "structure": {"cell": {"a": 6.59, "b": 4.22, "c": 7.324}, "sites": [["Zr", "4c", 0.003, 0.25, 0.2004], ["Rh", "4c", 0.3389, 0.25, 0.936], ["Ga", "4c", 0.2193, 0.25, 0.6083]], "relaxed_in": "r²SCAN", "starting_structure": "a calculated one from the Alexandria database"}, "values": {"unscreened_plasma_energy_of_free_electrons_eV": 2.84, "least_unscreened_plasma_energy_over_polarisations_eV": 2.72, "polarisation_of_plasmon_and_onset": "none, as they are those of the mean ε", "lowest_plasmon_eV": 16.88, "interband_onset_eV": null, "reflectance_percent": {"450 nm": 49, "550 nm": 50, "633 nm": 53, "650 nm": 53}, "permittivity_at_633_nm": {"ε1": 2.5, "ε2": 21}, "interband_ε2": {"0.5 eV": 43, "0.75 eV": 36, "1 eV": 37, "1.25 eV": 33, "1.5 eV": 30, "2 eV": 21, "3 eV": 17, "5 eV": 8.8}, "colour_CIELAB": {"L*": 77, "a*": 1, "b*": 1, "C*": 2}, "sunlight_absorbed_by_an_opaque_piece_percent": 45, "daylight_through_a_10_nm_film_percent": 23, "width_of_hyperbolic_range_eV": 0.0, "absorption_of_a_small_sphere_in_water_um2_per_um3": {"400 to 700 nm": 13, "700 to 1350 nm": 4.5}, "mean_interband_ε2_from_800_to_2500_nm": 35}, "ground_state": {"method": "r²SCAN", "program": "dft", "energy_above_hull_meV_per_atom": 26, "magnetic_order": "none"}, "notes_on_the_results": {"notes": ["The free electrons' plasma energy is 2.84 eV (2.8 along a, 3.0 along b and 2.7 along c). The mean ε₁ first rises through zero at 0.46 eV, but with an ε₂ of 53 that is too damped to count as a plasmon. The lowest zero that is sharp, or has little loss, is the plasmon at 16.88 eV.", "The mean ε₂ of the transitions between bands is already over 1 at 0.3 eV, the lowest energy that is looked at, so no onset is given. A clear window, in which it stays under 1 just above the plasmon, is looked for only where the plasmon lies under 5 eV.", "At 633 nm, by axis, ε is −0.57 + 22i along a, 3.7 + 19i along b and 4.4 + 23i along c. Depending on the polarisation, it reflects 56% along a, 50% along b and 53% along c, a contrast of 6 points.", "The absorption of a small sphere of it in water has no strong, clear peak between 0.5 and 5 eV, but rises to 55 μm² per μm³ by 5 eV. The sphere's plasmon needs ε₁ near −3.5 and a small ε₂.", "From 2.28 eV to 3.17 eV, ε₁ is negative for one polarisation and positive for another, and that is the widest of several such stretches. But to count as hyperbolic it has to be larger in size than ε₂ in both, and no such range is 0.05 eV wide. Within that stretch it comes nearest at 2.48 eV, where ε is 2.9 + 19i along a, 4.8 + 18i along b and −2.5 + 18i along c.", "The remaining notes are on the crystal's structure and ground state.", "The crystal lies 26 meV per atom above another structure of this formula, one from the Materials Project in space group P-62m."]}, "run_times": {"this_property": ["r²SCAN single point with independent-particle optics (12 atoms, 300 k-points, 150-point k-mesh for the optics, 187 bands, k·p interpolation between the k-points): 4.0 min on 4 vCPUs (Intel Xeon)."]}}